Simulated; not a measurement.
{"formula": "AuCrSnSe3", "space_group": "Cmcm", "property": "relaxed structure and formation energy", "method": {"name": "r²SCAN", "program": "dft", "known_error": "On magnetic metals in our tests, it missed measured formation enthalpies by 0.08 eV per atom and volumes by 2% on average. Its competing phases and elements may have used any of our builds. Put on one zero, their energies agreed within 0.13 meV per atom in nine of ten, but about one magnetic run in fifty ended in another state."}, "notes": ["A learned potential took the relaxation's first steps, and DFT finished it. No distortion of lower symmetry was looked for, except any that an order of spins or orbitals brings, so the crystal may be unstable against one.", "The values with spin–orbit coupling rest on a further run, with no atom moved and the spins started along c. All the others leave it out.", "The hull is built from a list of measured and predicted phases of these elements, in the same method. Most of those were relaxed by a learned potential and then loosely by DFT, which in a few left the potential's cell as it was.", "In our tests the cohesive energies of 22 transition metals missed by 0.4 eV per atom on average, and a compound carries its elements' errors in proportion.", "The states at the Fermi level are averaged over about 0.1 eV.", "A label such as Se1 counts that element's sites, in the structure's order.", "Our list of phases has no other structure of this formula, so none was compared.", "Without a U, r²SCAN can turn an insulating sulfide or selenide with moments into a metal, as r²SCAN did GaV₄S₈ in our tests, though most such metals had no gap in HSE06 either.", "r²SCAN can give a metal moments that are too large, or that the real one lacks, and can choose the wrong order."], "values": {"formation_energy_eV_per_atom": -0.487, "energy_above_hull_meV_per_atom": 43, "cohesive_energy_eV_per_atom": 3.45, "band_gap_eV": 0.0, "states_at_fermi_level_per_eV_per_atom": 0.23, "unenhanced_sommerfeld_coefficient_mJ_per_K2_per_mol_of_atoms": 0.54, "density_g_per_cm3": 7.21, "volume_Å3_per_atom": 23.21, "magnetic_order": "ferromagnetic", "kind_of_order_is_decided_in_this_method": true, "net_moment_μB_per_formula_unit": 3.02, "formation_energy_with_spin_orbit_eV_per_atom": -0.48, "band_gap_with_spin_orbit_eV": 0.0, "states_at_fermi_level_with_spin_orbit_per_eV_per_atom": 0.24, "dimensions_of_bonding": 3, "is_polar": false, "nearest_neighbours_Å": {"Au–Se": 2.46, "Cr–Se": 2.57, "Sn–Se": 2.77}, "neighbours": {"Au": "2 Se at 2.46 Å (152° apart) and 2 Sn at 2.87 Å [2 more Se at 3.48 Å]", "Cr": "6 Se (4 at 2.57 and 2 at 2.65 Å) [CrSe₆ octahedron, angles 83 to 97°]", "Sn": "4 Se (2 at 2.77 and 2 at 2.92 Å) and 2 Au at 2.87 Å [SnSe₄, all to one side, with angles of 77, 87 and 143°]", "Se1": "2 Cr at 2.65 Å and 2 Sn at 2.77 Å", "Se2": "1 Au at 2.46 Å, 2 Cr at 2.57 Å and 1 Sn at 2.92 Å"}, "shortest_distances_of_other_pairs_Å": {"Au–Au": 3.83, "Cr–Cr": 3.83, "Sn–Sn": 3.83, "Au–Cr": 3.95}, "lowest_mixture_of_other_formulas": [{"formula": "Cr2Se3", "space_group": "R-3", "share_of_atoms": 0.417, "formation_energy_eV_per_atom": -0.834, "structure_is_from": "the Materials Project"}, {"formula": "SnSe2", "space_group": "P-3m1", "share_of_atoms": 0.25, "formation_energy_eV_per_atom": -0.426, "structure_is_from": "the Materials Project"}, {"formula": "SnSe", "space_group": "Pnma", "share_of_atoms": 0.167, "formation_energy_eV_per_atom": -0.455, "structure_is_from": "the Materials Project"}, {"formula": "Au", "share_of_atoms": 0.167}], "energy_above_that_mixture_meV_per_atom": 43}, "structure": {"cell": {"a": 3.833, "b": 14.097, "c": 10.311}, "sites": [["Au", "4c", 0, 0.3368, 0.25], ["Cr", "4a", 0, 0, 0], ["Sn", "4c", 0, 0.6854, 0.25], ["Se", "4c", 0, 0.0432, 0.25], ["Se", "8f", 0, 0.3795, 0.0185]], "relaxed_in": "r²SCAN", "before_relaxation": {"source": "a calculated one from the Open Quantum Materials Database", "space_group": "Cmcm", "cell": {"a": 3.849, "b": 14.125, "c": 10.361}, "sites": [["Au", "4c", 0, 0.3384, 0.25], ["Cr", "4a", 0, 0, 0], ["Sn", "4c", 0, 0.6852, 0.25], ["Se", "4c", 0, 0.0413, 0.25], ["Se", "8f", 0, 0.381, 0.0168]]}}, "notes_on_the_results": {"notes": ["Through its 6 Se, Cr shares edges with 2 Cr and 4 Sn, and corners with 2 Cr (Cr–Se–Cr 153°). Through its 4 Se, Sn shares edges with 4 Cr, and corners with 2 Sn (Sn–Se–Sn 87°). That count leaves out Au.", "The formation energy is relative to fcc Au, antiferromagnetic bcc Cr, grey Sn and trigonal Se.", "It has no gap, as the valence and conduction bands overlap, by at least 0.39 eV.", "With spin–orbit coupling it has no gap, as the valence and conduction bands, of both spins together, overlap by at least 0.42 eV. Without it there is none, as they overlap by at least 0.39 eV. The two overlaps come from different k-points, so a change in them needn't all be the coupling's."]}, "run_times": {"relaxation_and_ground_state": ["The learned potential PET-OMat, first guess at the structure, which DFT may not use (12 atoms): 10 s on 4 vCPUs (AMD EPYC).", "r²SCAN single point (12 atoms, 48 k-points, spin-polarised): 19 s on 4 vCPUs (AMD EPYC).", "r²SCAN single point, 12 runs (spin-polarised): from 12 s (12 atoms, 160 k-points, light settings) to 48 s (24 atoms, 96 k-points, light settings) on 16 vCPUs, summing to 6.2 min.", "r²SCAN relaxation (12 atoms, 144 k-points, spin-polarised, 7 steps): 24 s on 16 vCPUs (AMD EPYC).", "r²SCAN single point with band energies, 5 runs (12 atoms, 432 k-points, spin-polarised): from 29 s (bands at 10 k-points) to 48 s (bands at 32 k-points) on 16 vCPUs (AMD EPYC), summing to 3.0 min.", "r²SCAN single point with density of states (12 atoms, 80 k-points, 640-point k-mesh for the density of states, spin-polarised): 33 s on 16 vCPUs (AMD EPYC).", "r²SCAN+SOC single point with density of states (12 atoms, 80 k-points, 640-point k-mesh for the density of states): 4.8 min on 16 vCPUs (AMD EPYC).", "r²SCAN+SOC single point with band energies (12 atoms, 80 k-points, bands at 19 k-points): 2.4 min on 16 vCPUs (AMD EPYC).", "Together these used 4.7 vCPU-hours."]}}